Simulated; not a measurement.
{"formula": "SrZn3Al4", "space_group": "P4/mmm", "property": "optical response and colour of a metal", "method": {"name": "r²SCAN", "program": "dft", "known_error": "In our tests on 21 metals, its reflectance near 633 nm missed the measured one by 4 percentage points in the median, but by 19 to 28 in copper, TiN and AuAl₂, and in an earlier test by 38 in VN."}, "notes": ["The spectrum is that of independent particles, without local fields or spin–orbit coupling. The free electrons' damping isn't calculated, but taken as 0.1 eV. The transitions between bands are smeared by 0.1 eV, and their lifetimes, which would smooth peaks and dips, are left out.", "A reflectance is a flat surface's at normal incidence, and the colour is that of its mirror reflection in daylight. They and ε are means over polarisations. The film is free-standing and has that mean ε, and the sunlight is AM1.5G. The sphere is far smaller than the wavelength, and a value for a range is a mean over photon energy. The dip is the lowest clear local minimum from 390 to 750 nm, and its place is only rough.", "The lowest plasmon is taken as the first energy at which ε₁ rises through zero with an ε₂ under 2, or under 5 if that zero is sharp. The strongest peak of energy loss can lie far higher. Over 8 eV ε₁ often grazes zero, so the plasmon can be many eV wide, and another zero could have counted. Its energy hasn't been tested against measurement."], "values": {"unscreened_plasma_energy_of_free_electrons_eV": 5.62, "least_unscreened_plasma_energy_over_polarisations_eV": 3.43, "polarisation_of_plasmon_and_onset": "across c", "lowest_plasmon_eV": 12.78, "interband_onset_eV": null, "reflectance_percent": {"450 nm": 64, "550 nm": 58, "633 nm": 55, "650 nm": 53}, "permittivity_at_633_nm": {"ε1": 7.1, "ε2": 28}, "dip_in_reflectance": {"wavelength_nm": 720, "reflectance_percent": 48}, "interband_ε2": {"0.5 eV": 39, "0.75 eV": 32, "1 eV": 36, "1.25 eV": 22, "1.5 eV": 16, "2 eV": 29, "3 eV": 21, "5 eV": 3.4}, "colour_CIELAB": {"L*": 81, "a*": 0, "b*": -5, "C*": 5}, "sunlight_absorbed_by_an_opaque_piece_percent": 36, "daylight_through_a_10_nm_film_percent": 16, "width_of_hyperbolic_range_eV": 0.0, "absorption_of_a_small_sphere_in_water_um2_per_um3": {"400 to 700 nm": 9.7, "700 to 1350 nm": 6.0}, "mean_interband_ε2_from_800_to_2500_nm": 29}, "structure": {"cell": {"a": 4.283, "c": 8.376}, "sites": [["Sr", "1a", 0, 0, 0], ["Zn", "1b", 0, 0, 0.5], ["Zn", "2h", 0.5, 0.5, 0.1492], ["Al", "4i", 0, 0.5, 0.326]], "relaxed_in": "r²SCAN", "starting_structure": "a calculated one from the Alexandria database"}, "ground_state": {"method": "r²SCAN", "program": "dft", "energy_above_hull_meV_per_atom": 22, "magnetic_order": "none"}, "notes_on_the_results": {"notes": ["The free electrons' plasma energy is 5.62 eV (6.4 across c and 3.4 along c). The plasmon is given for light polarised across c, where the crystal conducts best. That polarisation's ε₁ first rises through zero at 1.59 eV, but with an ε₂ of 15 that is too damped to count as a plasmon. The lowest zero that is sharp, or has little loss, is the plasmon at 12.78 eV.", "Up to 8 eV, the mean ε₂ of the transitions between bands has a local peak of 30 at 2.5 eV. For light polarised across c, the ε₂ of the transitions between bands is already over 1 at 0.3 eV, the lowest energy that is looked at, so no onset is given. A clear window, in which it stays under 1 just above the plasmon, is looked for only where the plasmon lies under 5 eV.", "At 633 nm, depending on the polarisation, it reflects 58% across c and 49% along c, a contrast of 10 points by the unrounded values.", "Between 0.5 and 5 eV, a small sphere of it in water absorbs with its most prominent peak at 1.56 eV, where its cross-section for each volume is 10 μm² per μm³ and ε is −1.5 + 14i for the polarisation that absorbs most. By 5 eV that cross-section has risen further, to 69. The sphere's plasmon needs ε₁ near −3.5 and a small ε₂.", "From 0.51 eV to 1.05 eV, ε₁ is negative for one polarisation and positive for another, and that is the widest of several such stretches. But to count as hyperbolic it has to be larger in size than ε₂ in both, and no such range is 0.05 eV wide. Within that stretch it comes nearest at 0.84 eV, where ε is −43 + 35i across c and 17 + 49i along c."]}, "run_times": {"this_property": ["r²SCAN single point with independent-particle optics (8 atoms, 384 k-points, 192-point k-mesh for the optics, 80 bands, k·p interpolation between the k-points): 37 s on 4 vCPUs (AMD EPYC)."]}}